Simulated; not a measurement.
{"formula": "Ir2S3", "space_group": "Pbcn", "property": "relaxed structure and ground state", "method": {"name": "PBE", "program": "dft", "in_general": "The crystal is relaxed with density functional theory in a plane-wave PAW code, using PBE, a GGA functional, with spin. DFT starts from a learned potential's guess (PET-MAD or PET-OMat) where that lies near the starting structure, and from the starting structure too where the guess goes far. A few collinear magnetic orders are tried wherever a moment survives, and the relaxation keeps the starting symmetry unless such an order lowers it. All this is at 0 K, for perfectly ordered crystals, without zero-point energy, spin–orbit coupling, a Hubbard U or long-range dispersion forces."}, "structure": {"cell": {"a": 8.531, "b": 6.06, "c": 6.191}, "sites": [["Ir", "8d", 0.1082, 0.2492, 0.0296], ["S", "4c", 0, 0.5441, 0.25], ["S", "8d", 0.15, 0.1094, 0.3908]], "relaxed_in": "PBE", "starting_structure": "a calculated one from the Materials Project", "before_relaxation": {"space_group": "Pbcn", "cell": {"a": 8.514, "b": 6.04, "c": 6.175}, "sites": [["Ir", "8d", 0.108, 0.2492, 0.0296], ["S", "4c", 0, 0.5447, 0.25], ["S", "8d", 0.1501, 0.1094, 0.3911]]}}, "values": {"volume_Å3_per_atom": 16.0, "density_g_per_cm3": 9.98, "formation_energy_eV_per_atom": -0.372, "band_gap_eV": 0.75, "least_direct_gap_eV": 0.79, "magnetic_order": "none"}, "notes_on_the_results": {"notes": ["Relaxed Ir₂S₃: space group Pbcn, 20 atoms in the primitive cell, 16.00 Å³ per atom, 9.98 g/cm³", "Neighbours: Ir has 6 S at 2.33 to 2.43 Å [IrS₆ octahedron, angles 78 to 109°]. S1 has 4 Ir (2 at 2.33 and 2 at 2.43 Å). S2 has 4 Ir at 2.36 to 2.42 Å. The shortest Ir–Ir distance is 3.29 Å.", "Formation energy: −0.372 eV per atom, from fcc Ir (space group Fm-3m) and orthorhombic S₈ (space group Fddd).", "Magnetism: no moments survive from a start with parallel spins.", "Band gap (PBE): 0.75 eV, indirect, from Γ to a point near k = (0, 0.24, 0). At their nearest, the two edges' k-points lie 0.25 Å⁻¹ apart. The least direct gap is 0.79 eV, at Γ. Here k is in the reciprocal axes of the conventional cell."]}, "run_times": {"this_calculation": ["PBE single point, 3 runs (20 atoms): from 19 s (192 k-points) to 24 s (36 k-points, spin-polarised) on 4 vCPUs (AMD EPYC), summing to 64 s.", "PBE relaxation (20 atoms, 72 k-points, 6 steps): 8 s on 16 vCPUs (AMD EPYC).", "PBE single point with band energies (20 atoms, 72 k-points, bands at 103 k-points): 18 s on 16 vCPUs (AMD EPYC).", "PBE single point with band energies (20 atoms, 72 k-points, bands at 26 k-points): 17 s on 4 vCPUs (AMD EPYC).", "Together these used 12 vCPU-minutes."]}}